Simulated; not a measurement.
{"series": "Capture at the levels of Cl_C–v_Si in 4H-SiC", "what_changes": "the charge", "about": "These values are gathered from the members' own records, and the series may have further members that aren't given here. A pair of members is compared in the methods that have both. The methods disagree on it if two put it in opposite orders, each by more than any stated margin, and it's otherwise too close to tell if one is within that margin. Signs are counted likewise. A percentage is null where the mean size is within the margin. Agreement between methods doesn't show that they're right.", "quantities": [{"quantity": "the level above the valence band, in eV", "methods_and_checks": ["DFT, in supercells of 120 to 224 sites, with the screened hybrid HSE06, r²SCAN with 1/ε∞ of exact exchange (DD-r²SCAN), the middle-range hybrid HISS and plain r²SCAN. Each has its own band edges and its own curves, along the line between the two charges' minima. A small v is a vacancy. HSE06's levels passed their lab check, missing 55 measured ones, mostly in Si, Ge and GaN, by 0.13 eV on average (10% of the gap), while HISS's and r²SCAN's failed it. HSE06's differences within a host missed by 0.14 eV, nearly their own mean size, its only three in oxides were about 0.4 eV too shallow, and no gate oxide or silicon nitride was checked."], "members": [{"member": "(+2/+1)", "note": "It lies on the hexagonal site of Si and the quasi-cubic site of C. Its own record has further notes.", "HSE06": 0.84, "DD-r²SCAN": 1.07, "HISS": 1.32, "r²SCAN": 0.44}, {"member": "(+1/0)", "note": "It lies on the hexagonal site of C and the quasi-cubic site of Si. Its own record has further notes.", "HSE06": 1.49, "DD-r²SCAN": 1.66, "HISS": 1.84, "r²SCAN": 1.15}, {"member": "(0/-1)", "note": "It lies on the hexagonal site of C and the quasi-cubic site of Si. Its own record has further notes.", "HSE06": 1.91, "DD-r²SCAN": 2.1, "HISS": 2.3, "r²SCAN": 1.57}], "agreement": {"margin": 0.03, "all methods": {"on_each_member's_sign": {"agree": 3, "disagree": 0}, "on_each_pair's_order": {"agree": 3, "disagree": 0}}, "DD-r²SCAN against HSE06": {"on_each_member's_sign": {"agree": 3, "disagree": 0}, "on_each_pair's_order": {"agree": 3, "disagree": 0}, "mean_difference": 0.197, "mean_absolute_difference_as_percent_of_the_mean_size": 13.9, "mean_absolute_difference_in_changes_between_members_as_percent_of_their_mean_size": 5.6}, "HISS against HSE06": {"on_each_member's_sign": {"agree": 3, "disagree": 0}, "on_each_pair's_order": {"agree": 3, "disagree": 0}, "mean_difference": 0.407, "mean_absolute_difference_as_percent_of_the_mean_size": 28.8, "mean_absolute_difference_in_changes_between_members_as_percent_of_their_mean_size": 12.1}, "r²SCAN against HSE06": {"on_each_member's_sign": {"agree": 3, "disagree": 0}, "on_each_pair's_order": {"agree": 3, "disagree": 0}, "mean_difference": -0.36, "mean_absolute_difference_as_percent_of_the_mean_size": 25.5, "mean_absolute_difference_in_changes_between_members_as_percent_of_their_mean_size": 5.6}}}, {"quantity": "the mean of the two charges' relaxation energies, in eV", "methods_and_checks": ["DFT, in supercells of 120 to 224 sites, with the screened hybrid HSE06, r²SCAN with 1/ε∞ of exact exchange (DD-r²SCAN), the middle-range hybrid HISS and plain r²SCAN. Each has its own band edges and its own curves, along the line between the two charges' minima. A small v is a vacancy. These missed their lab check: 20 in HSE06, mostly in GaN, were too large by 0.17 eV on average (53% of their mean), as an offset and not a factor, though changes within a host were good to 28%."], "members": [{"member": "(+2/+1)", "note": "It lies on the hexagonal site of Si and the quasi-cubic site of C. Its own record has further notes.", "HSE06": 0.28, "HISS": 0.41, "r²SCAN": 0.25}, {"member": "(+1/0)", "note": "It lies on the hexagonal site of C and the quasi-cubic site of Si. Its own record has further notes.", "HSE06": 0.33, "DD-r²SCAN": 0.35, "r²SCAN": 0.28}, {"member": "(0/-1)", "note": "It lies on the hexagonal site of C and the quasi-cubic site of Si. Its own record has further notes.", "HSE06": 0.38, "DD-r²SCAN": 0.41, "HISS": 0.47, "r²SCAN": 0.31}]}, {"quantity": "the classical barrier to capturing an electron, in eV, where the level is in the gap and the curves give one under 2.5", "methods_and_checks": ["DFT, in supercells of 120 to 224 sites, with the screened hybrid HSE06, r²SCAN with 1/ε∞ of exact exchange (DD-r²SCAN), the middle-range hybrid HISS and plain r²SCAN. Each has its own band edges and its own curves, along the line between the two charges' minima. A small v is a vacancy. These missed their lab check: half of 16 in HSE06 were 0.12 to 2.3 eV where the measured activation energy is under 0.09, so a high one doesn't show that the real capture is slow."], "members": [{"member": "(+2/+1)", "note": "It lies on the hexagonal site of Si and the quasi-cubic site of C. Its own record has further notes. HSE06's is over 2.5."}, {"member": "(+1/0)", "note": "It lies on the hexagonal site of C and the quasi-cubic site of Si. Its own record has further notes. HSE06's is 1.1 to 2.0, by where the extension begins. DD-r²SCAN's, HISS's and r²SCAN's rest on an extended curve. In HSE06 the range of the electron's barrier includes an extension from a point at which two orbitals seem to mix, which tends to be too high."}, {"member": "(0/-1)", "note": "It lies on the hexagonal site of C and the quasi-cubic site of Si. Its own record has further notes."}]}, {"quantity": "the classical barrier to capturing a hole, in eV, where the level is in the gap and the curves give one under 2.5", "methods_and_checks": ["DFT, in supercells of 120 to 224 sites, with the screened hybrid HSE06, r²SCAN with 1/ε∞ of exact exchange (DD-r²SCAN), the middle-range hybrid HISS and plain r²SCAN. Each has its own band edges and its own curves, along the line between the two charges' minima. A small v is a vacancy. These missed their lab check: half of 16 in HSE06 were 0.12 to 2.3 eV where the measured activation energy is under 0.09, so a high one doesn't show that the real capture is slow."], "members": [{"member": "(+2/+1)", "note": "It lies on the hexagonal site of Si and the quasi-cubic site of C. Its own record has further notes.", "r²SCAN": 0.03}, {"member": "(+1/0)", "note": "It lies on the hexagonal site of C and the quasi-cubic site of Si. Its own record has further notes. DD-r²SCAN's and HISS's rest on an extended curve."}, {"member": "(0/-1)", "note": "It lies on the hexagonal site of C and the quasi-cubic site of Si. Its own record has further notes. HSE06's is 1.7 to over 2.5, by where the extension begins. DD-r²SCAN's, HISS's and r²SCAN's rest on an extended curve. In HSE06 the range of the hole's barrier includes an extension from a point at which two orbitals seem to mix, which tends to be too high."}]}]}